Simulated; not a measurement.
{"formula": "Rh2SnBi", "space_group": "P-6m2", "property": "Bader charges", "method": {"name": "r²SCAN, with Bader's analysis of the density", "program": "our DFT code", "known_error": "In our tests on over 100 crystals, our DFT code's and VASP's mean charges of an element differed by 0.01 e in the median, and by about 0.3 e at most, in perchlorates, where our DFT code's match a calculation with all the electrons."}, "notes": ["A Bader charge is not an oxidation state: in a salt it's usually smaller, and in an alloy it also counts how the atoms share the space.", "Our own script averages the atoms' charges, and gives any maximum of the density on a bond between two like atoms of a non-metal or metalloid to those atoms.", "Electrons between the atoms, as in an electride, count as an atom's unless the density has a maximum there.", "The values leave out spin–orbit coupling."], "structure": {"cell": {"a": 4.036, "c": 5.676}, "sites": [["Rh", "2g", 0, 0, 0.2446], ["Sn", "1c", "1/3", "2/3", 0], ["Bi", "1f", "2/3", "1/3", 0.5]], "relaxed_in": "r²SCAN", "starting_structure": "a calculated one, made by putting other elements into a structure from the Materials Project or the Crystallography Open Database and relaxing it with the learned potential PET-OMat"}, "values": {"mean_charges_e": {"Rh": -0.58, "Sn": 0.67, "Bi": 0.5}, "mean_basin_volumes_Å3": {"Rh": 19.1, "Sn": 19.4, "Bi": 22.3}}, "ground_state": {"method": "r²SCAN", "program": "our DFT code", "energy_above_hull_meV_per_atom": 17, "magnetic_order": "none"}, "notes_on_the_results": {"notes": ["The remaining notes are on the crystal's structure and ground state.", "The crystal lies 17 meV per atom above another structure of this formula, one from OQMD in space group P2_1/c."]}, "run_times": {"this_property": ["Our DFT code, r²SCAN single point with Bader charges (4 atoms, 3,468 k-points): 25 s on 4 vCPUs (AMD EPYC)."]}}